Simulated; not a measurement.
{"formula": "C18H48Si4Sn", "space_group": "R3", "property": "Mössbauer parameters", "of": {"nucleus": "119Sn"}, "method": {"name": "r²SCAN+rVV10", "program": "dft", "known_error": "In our tests its isomer shifts missed 27 measured ones by 0.12 mm/s on average, and its splittings were typically a quarter off, and too large for tin(II)."}, "notes": ["The parameters are for atoms at rest. Velocities are for the γ ray of 23.87 keV. The splitting has the sign of eQVzz, for the excited level's tabulated quadrupole moment Q of −132 mb (Stone, IAEA, INDC(NDS)-0833, 2021).", "The isomer shift is against CaSnO₃ or SnO₂, from the density at the nucleus by a straight line that is fitted to the measured shifts of 27 sites. How well it ranks similar crystals hasn't been tested.", "Spin–orbit coupling is left out, which can move the gradients at and beside Sn. In our tests it moved some heavy elements' by next to nothing, and Bi's in Bi₂Se₃ by over half.", "The remaining notes are on the crystal's structure and ground state.", "In a crystal of molecules, the gap in r²SCAN+rVV10 was typically 35 to 45% narrower than by G₀W₀ in our tests."], "values": {"sites": {"Sn": {"isomer_shift_mm_per_s": 1.54, "quadrupole_splitting_mm_per_s": 0.17, "Vzz_1e21_V_per_m2": -2.03, "asymmetry": 0, "Vzz_axis": "along c (towards a neighbouring Si)"}}}, "structure": {"cell": {"a": 14.391, "c": 10.905}, "sites": [["Sn", "3a", 0, 0, 0], ["Si", "3a", 0, 0, 0.2364], ["Si", "9b", 0.1868, 0.0629, 0.9066], ["C", "9b", 0.0098, 0.2636, 0.9716], ["C", "9b", 0.0742, 0.8524, 0.2562], ["C", "9b", 0.1224, 0.7326, 0.5996], ["C", "9b", 0.1368, 0.113, 0.2875], ["C", "9b", 0.1651, 0.1098, 0.4221], ["C", "9b", 0.1714, 0.0375, 0.7366], ["H", "9b", 0.006, 0.8927, 0.4842], ["H", "9b", -0.0063, 0.2648, 0.0693], ["H", "9b", 0.0225, 0.5721, 0.2249], ["H", "9b", 0.0483, 0.1826, 0.7165], ["H", "9b", 0.0196, 0.3366, 0.591], ["H", "9b", 0.0326, 0.4626, 0.6266], ["H", "9b", 0.0604, 0.7726, 0.2804], ["H", "9b", 0.0764, 0.6529, 0.5583], ["H", "9b", 0.0938, 0.8652, 0.1585], ["H", "9b", 0.0889, 0.2342, 0.3066], ["H", "9b", 0.1027, 0.7246, 0.6973], ["H", "9b", 0.1219, 0.0667, 0.695], ["H", "9b", 0.1617, 0.4169, 0.3582], ["H", "9b", 0.1681, 0.0373, 0.4446], ["H", "9b", 0.1549, 0.7324, 0.1103], ["H", "9b", 0.1951, 0.1039, 0.2311]], "relaxed_in": "r²SCAN+rVV10", "starting_structure": "a measured one from the Crystallography Open Database"}, "ground_state": {"method": "r²SCAN+rVV10", "program": "dft", "energy_above_hull_meV_per_atom": 69, "magnetic_order": "none"}, "notes_on_the_results": {"notes": ["By Löwdin's projections, Sn's valence shell holds 1.25 s and 2.91 p electrons, of which the p orbital along the axis of Vzz holds 0.97 electrons, and the two across it 0.97 each on average. These counts move charge from anions to cations, so they compare only between sites with like neighbours, and to about 0.03 electron. In our tests an imbalance of under 0.2 electron followed the gradient poorly. In a few test crystals an s electron was worth about +3.6 mm/s of shift, and a p electron −0.4."]}, "run_times": {"this_property": ["r²SCAN+rVV10 single point with electric field gradients (71 atoms, 4×4×4 k-mesh): 19 s on 16 vCPUs (AMD EPYC).", "r²SCAN+rVV10 single point (71 atoms, 4×4×4 k-mesh): 27 s on 16 vCPUs (AMD EPYC).", "Together these used 12 vCPU-minutes."]}}